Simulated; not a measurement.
{"formula": "Pd", "space_group": "Fm-3m", "property": "dilute substitutional solute", "of": {"solute": "Ir"}, "method": {"name": "r²SCAN supercell, relaxed in a fixed cell and corrected for its strain", "program": "dft", "known_error": "In pure non-magnetic metals, plain r²SCAN missed 22 measured heats of solution by 0.13 eV on average and up to 0.5, 32 changes of volume by 0.6 Å³ and up to 3.8, with transition metals' the worst, and 18 bindings with a vacancy by 0.07 eV and up to 0.2, and all three heats at saturation were 0.3 to 0.7 eV too high; no magnet was checked in this functional."}, "notes": ["One atom of Ir took the place of one of Pd in a ferromagnetic supercell of 48 atoms that repeats every 9.6 Å, and the atoms were relaxed in the fixed cell.", "No site between the atoms was calculated. Each relaxation kept its starting symmetry, so a lower form with less would have been missed. Zero-point motion and the entropy of vibrations are left out."], "caution": "Some of these results are doubtful; see the notes after them.", "structure": {"cell": {"a": 3.912}, "sites": [["Pd", "4a", 0, 0, 0]], "relaxed_in": "r²SCAN", "starting_structure": "a measured one from the Crystallography Open Database"}, "values": {"replaces": "Pd", "heat_of_solution_from_its_element_eV": 0.51, "heat_of_solution_at_saturation_eV": 0.51, "change_of_volume_Å3_per_solute_atom": -0.8, "solute_moment_μB": 1.3}, "ground_state": {"method": "r²SCAN", "program": "dft", "energy_above_hull_meV_per_atom": 0, "magnetic_order": "ferromagnetic"}, "notes_on_the_results": {"notes": ["Its heat of solution is 0.51 eV, counted from fcc Ir (space group Fm-3m). None of the compounds of Ir that were calculated would form first, so the heat at saturation is the same. The higher that is, the less dissolves.", "Relaxing moves the nearest atoms: 12 Pd by 0.02 Å inwards on average. By the cell's stress and the host's bulk modulus, each atom of Ir would shrink the crystal by 0.8 Å³, or 5% of a mean atom's volume. The Ir has a moment of 1.26 μB, along the host's. It changes the crystal's net moment by +0.23 μB.", "The real host may have no moments, and any that they induce on the solute would then be false too.", "The remaining notes are on the crystal's structure and ground state.", "Learned potentials relaxed some other structures of this formula and put them higher, and DFT didn't calculate them, so one may still be lower.", "DFT often gives a metal weak moments that the real one lacks, so this one's may not be real."]}, "run_times": {"this_property": ["Choice of a supercell: 4 s on 16 vCPUs (AMD EPYC).", "r²SCAN single point, 3 runs (1 atom, 10,368 k-points, spin-polarised): 42 to 52 s each on 4 vCPUs (AMD EPYC), summing to 2.3 min.", "r²SCAN single point, 3 runs (48 atoms, spin-polarised): from 69 s (3×3×3 k-mesh) to 6.1 min (6×6×6 k-mesh) on 16 vCPUs (AMD EPYC), summing to 8.6 min.", "r²SCAN relaxation in a fixed cell, 2 runs (48 atoms, 3×3×3 k-mesh, spin-polarised, 4 steps): 96 s to 3.5 min each on 16 vCPUs.", "Together these used 3.8 vCPU-hours.", "Its runs, timed or not, include those on the perfect crystal, but not any shared ones behind its elements' energies and its competing phases."]}}